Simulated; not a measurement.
{"formula": "Zn5Se4S", "space_group": "R3m", "property": "point defect", "of": {"defect": "Se vacancy", "site": ["Se", "3a", 0, 0, 0.9495]}, "method": {"name": "r²SCAN supercell at one k-point, searched from several starting structures in PBEsol, corrected for its size, and set against HSE06's band edges", "program": "VASP 6.6.1, with our DFT code for the band edges and the permittivity, and pydefect 0.10.1 for the correction", "known_error": "Seven anion vacancies' levels were 0.6 eV from measured ones on average; formation energies were 0.5 eV off for Schottky and Frenkel pairs, nearly all in halides, and a like calculation of neutral oxygen vacancies was 0.8 eV off."}, "notes": ["The remaining notes are on the crystal's structure and ground state.", "The gap in r²SCAN is typically 20 to 30% too narrow, by our tests."], "caution": "Some of these results are doubtful; see the notes after them.", "structure": {"cell": {"a": 3.967, "c": 48.6}, "sites": [["Zn", "3a", 0, 0, 0], ["Zn", "3a", 0, 0, 0.1978], ["Zn", "3a", 0, 0, 0.3956], ["Zn", "3a", 0, 0, 0.5988], ["Zn", "3a", 0, 0, 0.7968], ["Se", "3a", 0, 0, 0.1474], ["Se", "3a", 0, 0, 0.5484], ["Se", "3a", 0, 0, 0.7464], ["Se", "3a", 0, 0, 0.9495], ["S", "3a", 0, 0, 0.3476]], "relaxed_in": "r²SCAN", "starting_structure": "a calculated one from the Materials Project"}, "values": {"host_band_gap_eV": 2.45, "stable_charges": [2, 0, -2], "further_charges_may_be_stable": true, "transition_levels": [{"charges": "+2/0", "above_valence_band_eV": 1.28, "below_conduction_band_eV": 1.18}, {"charges": "0/-2", "above_valence_band_eV": 2.22, "below_conduction_band_eV": 0.23}], "formation_energy_with_fermi_level_at_valence_band_top_eV": {"+2": -0.44, "+1": 1.29, "0": 2.12, "-1": 4.43, "-2": 6.56}, "formation_energy_with_fermi_level_in_mid_gap_eV": 2.02, "growth_for_these_energies": {"favours_the_defect": "most", "chemical_potentials_from_elements_at_0_K_eV": {"Se": -1.7}, "in_equilibrium_with": ["the phases into which the crystal would decompose, in its place", "elemental Zn", "solid ZnS from the Materials Project"]}, "opposite_growth": {"chemical_potentials_from_elements_at_0_K_eV": {"Se": 0.0}, "in_equilibrium_with": ["the phases into which the crystal would decompose, in its place", "elemental Se"], "adds_to_formation_energy_eV": 1.7}, "capture_of_a_carrier": {"charge_before": 1, "captures": "electron", "zero_phonon_line_eV": 1.63, "relaxation_energy_eV": 1.23, "mean_phonon_energy_meV": 12, "huang_rhys_factor": 100.1, "classical_barrier_to_nonradiative_capture_eV": 0.03, "emission_peak_if_radiative_eV": null, "emission_width_at_300_K_eV": null}}, "ground_state": {"method": "r²SCAN", "program": "our DFT code", "energy_above_hull_meV_per_atom": 8, "magnetic_order": "none"}, "repeats": [{"of": "the study of a defect", "report": ["Where the record gives no value, any figure that this repeat has for it isn't a value either.", "With r²SCAN, our DFT code recomputed the charge states that are stable or nearly so, on VASP's structures, with its own PAW files and elemental energies. The conditions of growth, the permittivity and HSE06's shift of the band edges weren't recomputed. Our DFT code's orbitals weren't examined, so VASP's runs decide which states count, and which of them move with a band edge. VASP's values are in brackets. Counting from the valence-band top, it has (+2/0) at 1.29 eV (1.28 eV); (0/−2) at 2.23 eV (2.22 eV). The defect's formation energy in mid-gap is 1.97 eV (2.02 eV), and its emission peaks at 0.40 eV (0.40 eV). The band is 0.60 eV wide (0.60 eV) at 300 K, but that keeps the phonons' energy from VASP's forces. The light is that of the transition that was picked from VASP's levels, and its relaxation is 1.22 eV (1.23 eV).", "The repeat doesn't remove any doubt that the notes give."], "run_times": {"this_calculation": ["Our DFT code, r²SCAN single point, 7 runs (1 k-point): from 41 s (69 atoms, charged cell) to 85 s (69 atoms, spin-polarised, charged cell) on 4 vCPUs (AMD EPYC), summing to 6.9 min.", "pydefect, finite-size charge corrections, 5 runs: 2 to 3 s each on 4 vCPUs (AMD EPYC), summing to 11 s.", "Our DFT code, r²SCAN single point with band energies (10 atoms, 100 k-points, bands at 26 k-points): 17 s on 4 vCPUs (AMD EPYC).", "Together these used 29 vCPU-minutes."]}}], "notes_on_the_results": {"notes": ["Charges from +2 to −4 were calculated, in a supercell of 70 atoms whose images lie 10.5 Å apart. There, at one mean-value k-point, away from Γ, VASP relaxed 21 defect structures with PBEsol, and then, with r²SCAN, the best at each charge that the defect held. A relaxation stops, often at its first step in the second functional, once it is predicted to gain under 4 meV more in the first or 8 meV in the second, and that gain is counted. One that runs out of steps may have up to 50 meV left. The size correction (after Kumagai and Oba) uses a static permittivity of 9.3 to 9.4 by axis. Of three sites it is on the one that is lowest at a charge of +2, by 0.00 and 0.02 eV in PBEsol. Its other charges were started only there, and on another site its levels may differ. Of the four sites that Se has, only three were calculated.", "Aligned by the mean electrostatic potential, HSE06's valence-band top lies 0.34 eV below r²SCAN's, and its conduction-band bottom 0.22 eV above r²SCAN's, whose gap is 1.89 eV with the supercell's settings. Unless it is said below, a deep level stays put while those edges move, so its depth changes by that edge's shift.", "The level (+2/0) takes more than one electron at once (negative U), and there the charge +1 lies 0.46 eV higher. The level (0/−2) takes more than one electron at once, but there the charge −1 lies 0.10 eV higher, so near that a negative U isn't shown.", "At a charge of +2, its 4 nearest Zn (at first 2.44 Å away) move about 0.55 Å outwards. At a charge of 0, its 4 nearest Zn (at first 2.44 Å away) move by up to 0.4 Å outwards and 0.6 Å inwards. At a charge of −2, its 4 nearest Zn (at first 2.44 Å away) move by 0.4 to 0.7 Å inwards.", "These energies put the crystal 8 meV per atom above its competing phases of other formulas, which is within the functional's error, so it is taken as level with them, which narrows the chemical potentials' range or fixes them.", "At a charge of +1 the defect can capture an electron from the conduction-band bottom, which frees 1.63 eV. The atoms then move, by 10.0 amu^½ Å in mass-weighted distance, and give 1.23 eV to phonons, so the emission peaks at 0.40 eV. Of that relaxation, 0.08 eV is the correction for the cell's size, mostly for the ions' polarisation beyond it. The motion and its forces are only those within the cell. By the forces that set off that motion, the phonons' mean energy is 12 meV, and so the Huang–Rhys factor is 100. That makes the band 0.29 eV wide at half its height in the cold, and 0.60 eV at 300 K. The two states' parabolas cross 0.03 eV up, which is the classical barrier to capture without light. Any error in HSE06's gap passes into these energies. This capture is at the level (+1/0), 0.82 eV above the valence-band top and 1.63 eV below the conduction-band bottom. That isn't among the levels above, since the state at a charge of +1 misses being stable by 0.46 eV where it comes nearest. In that state, with one unpaired electron and 41% of the atoms' spin on three Zn, its 4 nearest Zn (at first 2.44 Å away) move by up to 0.3 Å outwards. Stiff modes rule the phonons' mean energy, so the Huang–Rhys factor is a lower bound. By these energies so much of what the capture frees goes to phonons that it would hardly give light, so its peak and width are only for information. In our tests in GaN, this method's emission peaks were 0.15 to 0.9 eV too low.", "That near the conduction-band bottom, and at so high a charge, (0/−2) may not lie in the gap at all, given the error of the correction for the cell's size.", "With the Fermi level at the valence-band top, the formation energy is 10.15 eV at a charge of −3 and 13.69 eV at −4. By these runs those charges are never stable, and in a larger cell the defect may not keep them.", "With the Fermi level less than 0.22 eV above the valence-band top its energy is below zero, so it would form until it had pushed the Fermi level back.", "HSE06 often makes so wide a gap too narrow, by a few tenths of an eV or, in the widest, by over 2 eV, so levels may lie further from one edge or both than is given, and one just inside the true gap may be missed. The edges' error also passes into the formation energies of charged states, and of those with a shallow or localised carrier."]}, "run_times": {"this_property": ["Our DFT code, r²SCAN single point (10 atoms, 49 k-points): 9 s on 4 vCPUs (AMD EPYC).", "Our DFT code, HSE06 single point (10 atoms, 49 k-points): 25 s on 16 vCPUs (AMD EPYC).", "Our DFT code, r²SCAN single point with band energies (10 atoms, 100 k-points, bands at 4 k-points): 13 s on 4 vCPUs (AMD EPYC).", "Our DFT code, r²SCAN DFPT Γ-point phonons, permittivity and Born charges with their ground state (10 atoms, 100 k-points, further k-points of its own for the field's response): 76 s on 16 vCPUs (AMD EPYC).", "pydefect, finite-size charge corrections, 28 runs: 1 to 5 s each on 4 vCPUs, summing to 61 s.", "Its runs, timed or not, include those on the perfect crystal, and any on an element, but not those behind its hull of competing phases."]}}